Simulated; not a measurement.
{"formula": "BaCaVF6", "space_group": "P-31c", "property": "dielectric response", "method": {"name": "r²SCAN+U (U = 1 eV on V) finite displacements for the vibrations and the Born charges, by forces and Berry phases, and HSE06 perturbation theory for the electronic permittivity, at 0 K, in its magnetic order", "program": "dft", "known_error": "In our tests of this method on magnetic insulators in which HSE06 gave a value, most of them with a U, the electronic permittivity was typically 5% from the measured one (12 crystals, whose mean errors reached 10%), and the static one typically 7% (15, many measured at room temperature, whose mean errors reached 21%)."}, "notes": ["Perturbation theory here doesn't take r²SCAN with spin, so the electronic permittivity is HSE06's, on the same structure.", "The indices and the reflectance, at normal incidence, hold well below the gap and above the vibrations, and the polarisability is by Clausius and Mossotti's relation. A single permittivity is a mean over directions, and the single index and the reflectance follow from the mean electronic permittivity. The principal indices are listed lowest first, and the birefringence is their spread.", "Tensors have x along a and y in the plane of a and b, and a Born tensor is that of the atom at its site's listed position, with a row for each direction of the field.", "The listed frequencies are harmonic, at Γ and transverse, with each degenerate set given once. Stability away from Γ wasn't calculated.", "The remaining notes are on the crystal's structure and ground state.", "In our tests on five chlorides and bromides, the gap in r²SCAN with a U was up to 1.5 eV too narrow. We have tested no fluoride, whose gap may be several eV too narrow.", "r²SCAN+U can choose the wrong magnetic order, or give one to a crystal that really has none."], "caution": "The crystal's structure or ground state is in some doubt; see the notes after the results.", "structure": {"cell": {"a": 5.714, "c": 11.057}, "sites": [["Ba", "2b", 0, 0, 0], ["Ca", "2c", "1/3", "2/3", 0.25], ["V", "2d", "2/3", "1/3", 0.25], ["F", "12i", 0.0205, 0.3722, 0.6445]], "relaxed_in": "r²SCAN+U (U = 1 eV on V)", "starting_structure": "a calculated one from the Alexandria database"}, "values": {"static_permittivity": 7.92, "electronic_permittivity": 2.07, "ionic_permittivity": 5.85, "refractive_index": 1.44, "principal_refractive_indices": [1.428, 1.445, 1.445], "birefringence": 0.017, "reflectance_below_the_gap": 0.032, "electronic_polarisability_Å3_per_formula_unit": 9.82, "static_permittivity_tensor": [[6.2, 0, 0], [0, 6.2, 0], [0, 0, 11.3]], "electronic_permittivity_tensor": [[2.09, 0, 0], [0, 2.09, 0], [0, 0, 2.04]], "born_charges_e": [{"site": "Ba", "mean": 2.62, "tensor": [[2.51, -0.03, 0], [0.03, 2.51, 0], [0, 0, 2.84]]}, {"site": "Ca", "mean": 2.32, "tensor": [[2.51, 0, 0], [0, 2.51, 0], [0, 0, 1.94]]}, {"site": "V", "mean": 1.92, "tensor": [[1.98, 0, 0], [0, 1.98, 0], [0, 0, 1.78]]}, {"site": "F", "mean": -1.14, "tensor": [[-1.12, -0.12, 0.1], [-0.08, -1.22, -0.44], [0.13, -0.42, -1.1]]}], "infrared_active_frequencies_cm-1": [51, 79, 93, 113, 153, 161, 196, 238, 284, 323, 324, 349, 383, 388], "permittivity_that_each_adds": [2.55, 0.0, 0.47, 1.06, 0.0, 0.08, 0.15, 0.07, 0.07, 0.0, 0.08, 0.74, 0.26, 0.32], "other_optical_frequencies_cm-1": [79, 83, 114, 122, 137, 160, 172, 182, 201, 240, 288, 328, 331, 354, 355, 358, 390, 422, 423, 481], "highest_polar_longitudinal_frequency_cm-1": 487}, "ground_state": {"method": "r²SCAN+U", "program": "dft", "energy_above_hull_meV_per_atom": 70, "magnetic_order": "ferromagnetic", "kind_of_order_is_decided_in_this_method": false}, "notes_on_the_results": {"notes": ["Of the 5.85 that the ions add to the mean permittivity, 2.55 comes from the vibration at 51 cm⁻¹ (kinetic energy 67% F and 27% Ba), 1.06 from that at 113 cm⁻¹ (48% Ba and 42% F) and 0.74 from that at 349 cm⁻¹ (58% F and 37% Ca). The polar vibrations' mean frequency, weighted by what each adds and taken over inverse squares, is 72 cm⁻¹.", "The lowest optical vibration's kinetic energy is 67% F and 27% Ba, and the highest one's 61% F, 26% V and 13% Ca.", "The structure's symmetry forbids piezoelectricity.", "For comparison, the crystal was relaxed again and calculated wholly in PBEsol, with a U of 2.4 eV on V. Its volume there is 1.6% smaller. Its gap on the k-mesh is then 2.27 eV. That gives a mean electronic permittivity of 2.27 and a static one of 7.72, with the lowest vibration at 60 cm⁻¹. That relaxation, and any run in PBEsol with phonons or Berry phases, count in this record's times, but not in its values.", "The remaining notes are on the crystal's structure and ground state.", "The magnetic order is undecided, since the lowest states are too close to rank with confidence.", "The gap depends on the order: in r²SCAN+U and on the same k-points, another state, with opposed spins and no net moment, has a gap that is 0.10 eV wider."]}, "run_times": {"this_property": ["r²SCAN+U finite-difference Γ-point phonons with their ground state (18 atoms, 75 k-points, spin-polarised): 1.8 min on 16 vCPUs (AMD EPYC).", "r²SCAN+U single point with Berry-phase polarisation (18 atoms, 75 k-points, spin-polarised): 13 s on 4 vCPUs (Intel Xeon).", "r²SCAN+U single point with Berry-phase polarisation, 9 runs (18 atoms, 75 k-points, spin-polarised): 12 to 37 s each on 16 vCPUs, summing to 3.3 min.", "HSE06 single point (18 atoms, 18 k-points, spin-polarised): 17 s on 16 vCPUs (AMD EPYC).", "HSE06 DFPT permittivity and Born charges with their ground state (18 atoms, 18 k-points, further k-points of its own for the field's response, spin-polarised): 4.2 min on 32 vCPUs (Intel Xeon).", "PBEsol+U single point, 2 runs (18 atoms, spin-polarised): 12 s (32 k-points) and 25 s (196 k-points) on 4 vCPUs (AMD EPYC).", "PBEsol+U relaxation (18 atoms, 32 k-points, spin-polarised, 5 steps): 17 s on 4 vCPUs (AMD EPYC).", "PBEsol+U single point with band energies, 2 runs (18 atoms, 196 k-points, spin-polarised): 12 s (bands at 9 k-points) and 13 s (bands at 36 k-points) on 16 vCPUs (AMD EPYC).", "PBEsol+U DFPT Γ-point phonons, permittivity and Born charges with their ground state (18 atoms, 75 k-points, further k-points of its own for the field's response, spin-polarised): 63 s on 16 vCPUs (AMD EPYC).", "Together these used 4.2 vCPU-hours."]}}